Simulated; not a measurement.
{"formula": "CaCu2Zn3", "space_group": "P6/mmm", "property": "Bader charges", "method": {"name": "r²SCAN, with Bader's analysis of the density", "program": "our DFT code", "known_error": "In our tests on over 100 crystals, our DFT code's and VASP's mean charges of an element differed by 0.01 e in the median, and by about 0.3 e at most, in perchlorates, where our DFT code's match a calculation with all the electrons."}, "notes": ["A Bader charge is not an oxidation state: in a salt it's usually smaller, and in an alloy it also counts how the atoms share the space.", "Our own script averages the atoms' charges, and gives any maximum of the density on a bond between two like atoms of a non-metal or metalloid to those atoms.", "Electrons between the atoms, as in an electride, count as an atom's unless the density has a maximum there."], "structure": {"cell": {"a": 5.211, "c": 4.099}, "sites": [["Ca", "1a", 0, 0, 0], ["Cu", "2c", "1/3", "2/3", 0], ["Zn", "3g", 0.5, 0, 0.5]], "relaxed_in": "r²SCAN", "starting_structure": "a calculated one from the Alexandria database"}, "values": {"mean_charges_e": {"Ca": 1.39, "Cu": -0.42, "Zn": -0.18}, "mean_basin_volumes_Å3": {"Ca": 13.7, "Cu": 16.0, "Zn": 16.9}}, "ground_state": {"method": "r²SCAN", "program": "our DFT code", "energy_above_hull_meV_per_atom": 0, "magnetic_order": "none"}, "run_times": {"this_property": ["Our DFT code, r²SCAN single point with Bader charges (6 atoms, 1,200 k-points): 20 s on 4 vCPUs (AMD EPYC)."]}}